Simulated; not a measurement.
{"formula": "BaCa2LaTe4", "space_group": "P2/m", "property": "electric field gradients and quadrupole couplings", "method": {"name": "r²SCAN+rVV10", "program": "dft", "known_error": "In our tests on 74 crystals, 83 quadrupole couplings of various elements lay typically 10% from the measured ones, and within 25% four times in five, though small ones can be far off."}, "notes": ["The gradients are for atoms at rest. Vzz is the tensor's principal value of largest size. A coupling is the size of eQVzz/h, for the isotope's tabulated quadrupole moment Q (Stone, IAEA, INDC(NDS)-0833, 2021). A site's number counts its element's sites in the structure's order.", "Spin–orbit coupling is left out, which can move the gradients at and beside Te. In our tests it moved some heavy elements' by next to nothing, and Bi's in Bi₂Se₃ by over half."], "caution": "Some of these results are doubtful; see the notes after them.", "structure": {"cell": {"a": 7.983, "b": 4.591, "c": 8.03, "beta": 109.2}, "sites": [["Ba", "1a", 0, 0, 0], ["Ca", "1e", 0.5, 0.5, 0], ["Ca", "1g", 0.5, 0, 0.5], ["La", "1f", 0, 0.5, 0.5], ["Te", "2m", 0.2634, 0, 0.7455], ["Te", "2n", 0.2698, 0.5, 0.2669]], "relaxed_in": "r²SCAN+rVV10", "starting_structure": "a calculated one from the Alexandria database"}, "values": {"sites": {"Ba": {"Vzz_1e21_V_per_m2": -1.22, "asymmetry": 0.67, "isotope": "137Ba", "quadrupole_coupling_size_MHz": 6.95, "highest_NQR_line_MHz": 3.73}, "Ca1": {"Vzz_1e21_V_per_m2": -0.19, "asymmetry": 1.0, "isotope": "43Ca", "quadrupole_coupling_size_MHz": 0.192, "highest_NQR_line_MHz": 0.037}, "Ca2": {"Vzz_1e21_V_per_m2": 0.26, "asymmetry": 0.97, "isotope": "43Ca", "quadrupole_coupling_size_MHz": 0.258, "highest_NQR_line_MHz": 0.05}, "La": {"Vzz_1e21_V_per_m2": -1.27, "asymmetry": 0.28, "Vzz_axis": "at 44° to its shortest bond (to Te)", "isotope": "139La", "quadrupole_coupling_size_MHz": 6.33, "highest_NQR_line_MHz": 1.35}, "Te1": {"Vzz_1e21_V_per_m2": -5.56, "asymmetry": 0.08}, "Te2": {"Vzz_1e21_V_per_m2": 5.91, "asymmetry": 0.12}}}, "ground_state": {"method": "r²SCAN+rVV10", "program": "dft", "energy_above_hull_meV_per_atom": 53, "magnetic_order": "none"}, "notes_on_the_results": {"notes": ["At Ba, Ca1, Ca2, Te1 and Te2, a coarser mesh of k-points may change the gradient by up to a quarter, or by 0.04 × 10²¹ V/m² where it is small.", "Where the asymmetry is near 1, Vzz's sign and axis say little."]}, "run_times": {"this_property": ["r²SCAN+rVV10 single point with electric field gradients, 2 runs (8 atoms): 28 s (686 k-points) and 41 s (1,458 k-points) on 16 vCPUs (AMD EPYC)."]}}